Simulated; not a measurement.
{"formula": "IrV5Te12", "space_group": "Cm", "property": "magnetic ground state among collinear orders", "method": {"name": "r²SCAN+rVV10", "program": "dft", "known_error": "On metals of V to Ni other than oxides and halides in our tests, it told rightly whether a magnet has a net moment or is an antiferromagnet in 82 of 96, made strong magnets' net moments 14% too large on average, and gave moments to 13 of 22 that have no magnetic order. Its competing phases and elements may have used any of our builds. Put on one zero, their energies agreed within 0.13 meV per atom in nine of ten, but about one magnetic run in fifty ended in another state."}, "notes": ["The moments are spins alone, and a site's is that within a sphere whose radius is about 0.4 of its atom's shortest bond.", "A label such as V1 counts that element's sites, in the structure's order.", "The values with spin–orbit coupling rest on a further run, with no atom moved and the spins started along c. All the others leave it out.", "The polarisation is averaged over about 0.1 eV.", "Moments that are too large can reverse the polarisation's sign, as they do in iron.", "In our tests, without rVV10, r²SCAN made most magnetic metals' net moments too large, a few by over half. A weak moment can be several times too large, and even a large one may not be real."], "caution": "Some of these results are doubtful; see the notes after them.", "values": {"magnetic_order": "ferromagnetic", "kind_of_order_is_decided_in_this_method": false, "net_moment_μB_per_formula_unit": 6.39, "magnetisation_T": 0.16, "site_moments_μB": {"Ir": -0.08, "V1": 1.52, "V2": 1.54, "V3": 1.53, "Te1": -0.14, "Te4": -0.13, "Te2": -0.11, "Te3": -0.07, "Te5": -0.13, "Te8": -0.13, "Te6": -0.09, "Te7": -0.09}, "spin_polarisation_at_fermi_level_percent": 18, "with_spin_orbit": {"sizes_of_spin_moments_μB": {"V": 1.55}, "net_spin_moment_μB_per_formula_unit": 6.55}, "without_it_on_the_same_k_points": {"sizes_of_spin_moments_μB": {"V": 1.53}, "net_spin_moment_μB_per_formula_unit": 6.36}, "list_of_orders_from_another_structure_or_filling": [{"order": "parallel spins", "energy_meV_per_magnetic_atom": 0}, {"order": "spins opposed in none of the V–V pairs at 3.64 Å and half at 6.94 Å", "energy_meV_per_magnetic_atom": 1.6}, {"order": "spins opposed in none of the V–V pairs at 3.64 Å and all at 6.94 Å", "energy_meV_per_magnetic_atom": 2.4}, {"order": "spins opposed in half of the V–V pairs at 3.64 Å and half at 6.94 Å", "energy_meV_per_magnetic_atom": 25}, {"order": "spins opposed in all of the V–V pairs at 3.64 Å and all at 6.94 Å", "energy_meV_per_magnetic_atom": 45}]}, "structure": {"cell": {"a": 6.201, "b": 11.401, "c": 13.423, "beta": 98.74}, "sites": [["Ir", "2a", 0, 0, 0], ["V", "2a", 0.458, 0, 0.5016], ["V", "4b", 0.4166, 0.1666, 0.0009], ["V", "4b", 0.4593, 0.3334, 0.5004], ["Te", "2a", 0.0802, 0, 0.3744], ["Te", "2a", 0.2632, 0, 0.8659], ["Te", "2a", 0.6665, 0, 0.1109], ["Te", "2a", 0.8367, 0, 0.6273], ["Te", "4b", 0.0806, 0.3344, 0.374], ["Te", "4b", 0.1465, 0.1683, 0.1309], ["Te", "4b", 0.2532, 0.3425, 0.8827], ["Te", "4b", 0.3373, 0.1678, 0.6276]], "relaxed_in": "r²SCAN+rVV10", "starting_structure": "a calculated one from the Alexandria database"}, "ground_state": {"method": "r²SCAN+rVV10", "program": "dft", "energy_above_hull_meV_per_atom": 101}, "notes_on_the_results": {"notes": ["By their coarse meshes of k-points, the list's energies can be several meV off.", "The runs in the list of orders had another structure, spin state or filling of the orbitals than the ground state, so their energies don't measure the coupling of its spins.", "The crystal's relaxation began in space group C2/m with 18 atoms in the primitive cell, and didn't keep that symmetry.", "The magnetic order is undecided, since the lowest states are too close to rank with confidence. One of them has opposed spins and no net moment, and the values are for another.", "This is the lowest state found from 45 collinear starts. The list's distances and energies, per V, are from rougher runs with fewer k-points, on one structure from earlier in the search, far from the final one. With the two compared states relaxed and with the full k-points, the best other state lies 0.4 meV per V higher. The list leaves out further states, from +25 up.", "Parallel spins gain 68 meV per V by a distortion that changes the crystal's symmetry, to which an opposed order led, and the comparison allows for that."]}}